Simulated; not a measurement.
{"formula": "MnCO3", "space_group": "R-3c", "property": "relaxed structure and ground state", "method": {"name": "RPBE", "program": "dft", "in_general": "The crystal is relaxed with density functional theory in a plane-wave PAW code, using RPBE, a GGA functional, with spin. DFT starts from a learned potential's guess (PET-MAD or PET-OMat) where that lies near the starting structure, and from the starting structure too where the guess goes far. A few collinear magnetic orders are tried wherever a moment survives, and the relaxation keeps the starting symmetry unless such an order lowers it. All this is at 0 K, for perfectly ordered crystals, without zero-point energy, spin–orbit coupling, a Hubbard U or long-range dispersion forces."}, "structure": {"cell": {"a": 4.861, "c": 16.245}, "sites": [["Mn", "6b", 0, 0, 0], ["C", "6a", 0, 0, 0.25], ["O", "18e", 0.2678, 0, 0.25]], "relaxed_in": "RPBE", "starting_structure": "a measured one from the Crystallography Open Database", "before_relaxation": {"space_group": "R-3c", "cell": {"a": 4.773, "c": 15.642}, "sites": [["Mn", "6b", 0, 0, 0], ["C", "6a", 0, 0, 0.25], ["O", "18e", 0.2695, 0, 0.25]]}}, "values": {"volume_Å3_per_atom": 11.08, "density_g_per_cm3": 3.45, "formation_energy_eV_per_atom": -1.344, "band_gap_eV": 2.77, "least_direct_gap_eV": 2.8, "magnetic_order": "antiferromagnetic", "net_spin_moment_μB_per_formula_unit": 0.0, "largest_atomic_spin_moment_μB": 4.27}, "measured": ["Measured at an unlisted temperature: a = 4.773 Å and c = 15.642 Å (Maslen et al., Acta Crystallographica B, 1995; COD 2101387). The relaxed volume is 7.7% larger. In the measured cell, the relaxed fractional coordinates put every atom within 0.01 Å of its measured place."], "notes_on_the_results": {"notes": ["Relaxed MnCO₃: space group R-3c, 10 atoms in the primitive cell, 11.08 Å³ per atom, 3.45 g/cm³", "Neighbours: Mn has 6 O at 2.25 Å [MnO₆ octahedron]. C has 3 O at 1.30 Å. O has 1 C at 1.30 Å and 2 Mn at 2.25 Å. The shortest Mn–Mn distance is 3.90 Å.", "Formation energy: −1.344 eV per atom, from α-Mn (space group I-43m, taken as ferrimagnetic, unlike the real metal), graphite (space group P6_3/mmc) and O₂ molecules.", "Magnetism: antiferromagnetic, with no net moment. Spins are opposed in all of the Mn–Mn pairs at 3.90 Å and in none at 4.86 Å. The spins form alternating (001) layers, 2.7 Å apart. The moments within atomic spheres, whose radii are about 0.4 of each atom's shortest bond and so grow with it, are Mn ±4.27 μB.", "This is the lowest state found from six collinear starts. On the structure relaxed from parallel spins, rougher runs with fewer k-points give the states these energies in meV per Mn, by the share of Mn–Mn pairs that are opposed: this order (all at 3.90 Å and none at 4.86 Å), −24; 2/3 at 3.90 Å and 2/3 at 4.86 Å, −16.5; half at 3.90 Å and 2/3 at 4.86 Å, −14.8; 1/3 at 3.90 Å and 2/3 at 4.86 Å, −13.0; parallel, 0. With the full k-points, and relaxed only where that promised a gain, this state lies 24 meV per Mn below parallel spins. Relaxing this order promised next to no gain, so its structure is the one to which the parallel start relaxed. The list leaves out further states, from −12.3 up.", "Band gap (RPBE): 2.77 eV, indirect, from the zone-boundary point k = (0.5, 0, 0.5) to the zone-boundary point k = (0, 0, 1.5). The least direct gap is 2.80 eV, at the zone-boundary point k = (0.5, 0, 0.5). Here k is in the reciprocal axes of the conventional cell."]}, "run_times": {"this_calculation": ["RPBE single point, 9 runs (spin-polarised): from 6 s (10 atoms, 4×4×4 k-mesh, light settings) to 22 s (20 atoms, 32 k-points, light settings) on 4 vCPUs, summing to 2.0 min.", "RPBE relaxation (10 atoms, 108 k-points, spin-polarised, 5 steps): 30 s on 4 vCPUs (Intel Xeon).", "RPBE single point with band energies (10 atoms, 432 k-points, bands at 141 k-points, spin-polarised): 7 s on 16 vCPUs (Intel Xeon).", "RPBE single point with band energies (10 atoms, 432 k-points, bands at 51 k-points, spin-polarised): 33 s on 4 vCPUs (Intel Xeon).", "Together these used 14 vCPU-minutes."]}}